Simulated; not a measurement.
{"formula": "BaLa2Co3O9", "space_group": "P-3", "property": "electric field gradients and quadrupole couplings", "method": {"name": "r²SCAN+U (U = 2.3 eV on Co)", "program": "dft", "known_error": "In our tests on 74 crystals, none a known magnet or with a U, 83 quadrupole couplings lay typically 10% from the measured ones, but small ones can be far off, and in four salts with nearly degenerate d orbitals Fe's Mössbauer splittings were mostly 1.6 to 3 times too large."}, "notes": ["The gradients are for atoms at rest. Vzz is the tensor's principal value of largest size. A coupling is the size of eQVzz/h, for the isotope's tabulated quadrupole moment Q (Stone, IAEA, INDC(NDS)-0833, 2021). A site's number counts its element's sites in the structure's order.", "The remaining notes are on the crystal's structure and ground state.", "r²SCAN+U can choose the wrong magnetic order, or give one to a crystal that really has none.", "With a U, an order of the d orbitals can distort a crystal far more than it really does."], "caution": "Some of these results are doubtful; see the notes after them.", "values": {"sites": {"Ba": {"Vzz_1e21_V_per_m2": 8.15, "asymmetry": 0.02, "isotope": "137Ba", "quadrupole_coupling_size_MHz": 46.5, "highest_NQR_line_MHz": 23.2}, "La": {"Vzz_1e21_V_per_m2": -1.96, "asymmetry": 0.54, "isotope": "139La", "quadrupole_coupling_size_MHz": 9.75, "highest_NQR_line_MHz": 2.03}, "Co1": {"Vzz_1e21_V_per_m2": 12.0, "asymmetry": 0.31, "Vzz_axis": "at 51° to its shortest bond (to O)", "isotope": "59Co", "quadrupole_coupling_size_MHz": 122, "highest_NQR_line_MHz": 25.8}, "Co2": {"Vzz_1e21_V_per_m2": 11.1, "asymmetry": 0.21, "Vzz_axis": "along c", "isotope": "59Co", "quadrupole_coupling_size_MHz": 112, "highest_NQR_line_MHz": 24.0}, "O1": {"Vzz_1e21_V_per_m2": 14.0, "asymmetry": 0.41, "isotope": "17O", "quadrupole_coupling_size_MHz": 8.69, "highest_NQR_line_MHz": 2.53}, "O2": {"Vzz_1e21_V_per_m2": 12.1, "asymmetry": 0.13, "isotope": "17O", "quadrupole_coupling_size_MHz": 7.46, "highest_NQR_line_MHz": 2.23}}}, "structure": {"cell": {"a": 5.487, "c": 6.685}, "sites": [["Ba", "1a", 0, 0, 0], ["La", "2d", "1/3", "2/3", 0.3337], ["Co", "1b", 0, 0, 0.5], ["Co", "2d", "1/3", "2/3", 0.8333], ["O", "3e", 0.5, 0, 0], ["O", "6g", 0.1375, 0.3415, 0.6535]], "relaxed_in": "r²SCAN+U (U = 2.3 eV on Co)", "starting_structure": "a calculated one from the Materials Project"}, "ground_state": {"method": "r²SCAN+U", "program": "dft", "energy_above_hull_meV_per_atom": 48, "magnetic_order": "ferromagnetic"}, "notes_on_the_results": {"notes": ["By Löwdin's projections, Co1's d orbitals hold 7.10 electrons, and dxy + dx²−y² − (dxz + dyz)/2 − dz² is +0.43, with z along the axis of Vzz; Co2's d orbitals hold 7.11 electrons, and dxy + dx²−y² − (dxz + dyz)/2 − dz² is +0.40, with z along the axis of Vzz. These counts move charge from anions to cations, so they compare only between sites with like neighbours, and to about 0.03 electron. A positive imbalance makes Vzz more positive, but uneven p orbitals, which aren't counted, often outweigh it.", "At Ba, La, O1 and O2, a coarser mesh of k-points may change the gradient by up to a quarter, or by 0.04 × 10²¹ V/m² where it is small.", "The gradients are those of the magnetic state, whose order, uneven filling of the orbitals or slight distortion can give a site a gradient or an asymmetry that the structure's symmetry forbids. Where it makes a site's atoms differ, the largest is given. Vzz runs from −1.96 to −1.28 at La. An NQR line leaves out the hyperfine field of that order, which would split it.", "The remaining notes are on the crystal's structure and ground state.", "The crystal's relaxation began in space group C2/m with 30 atoms in the primitive cell, and didn't keep that symmetry, though it ended within 0.03 Å of some that it had lacked.", "The electrons with a U may settle in several states, and this is the lowest that a search found in this cell.", "The crystal comes out as a metal with its U, which suits insulators: a U favours moments, and an order of charges or orbitals that would open a gap can be missed."]}, "run_times": {"this_property": ["r²SCAN+U single point with electric field gradients, 2 runs (30 atoms, spin-polarised): 2.6 min (200 k-points) and 6.1 min (336 k-points) on 16 vCPUs (AMD EPYC).", "r²SCAN+U single point (30 atoms, 288 k-points, spin-polarised): 8.9 min on 16 vCPUs (AMD EPYC).", "Together these used 4.7 vCPU-hours."]}}